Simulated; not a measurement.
{"title": "PH₃(g) → PH₂* + H*, at the two atoms of one dimer (bare Ge and bare Sn) on Ge(001)-2×1", "sort": "dissociative adsorption", "process": "epitaxy on Ge from the vapour, or its doping, pretreatment or contamination", "equation": "PH₃(g) → PH₂* + H*", "surface": "Ge(001)-2×1: rows of dimers, eight to a cell. It is clean. The site is the two atoms of one dimer (Ge and Sn), which are bare. In the equation, * marks a group on the surface.", "molecules": ["phosphine"], "series": [{"series": "dissociative adsorption, as the site's atoms change (reaction: PH₃(g) → PH₂* + H*; crystal: Ge; face: (001)-2×1; cover of the other sites: none; site: the two atoms of one dimer)", "what_changes": "the site's atoms", "here": "at the two atoms of one dimer (bare Ge and bare Sn)"}, {"series": "dissociative adsorption, as the reaction changes (crystal: Ge; face: (001)-2×1; cover of the other sites: none; at the two atoms of one dimer (bare Ge and bare Sn))", "what_changes": "the reaction", "here": "PH₃(g) → PH₂* + H*"}, {"series": "dissociative adsorption, as the cover of the other sites changes (reaction: PH₃(g) → PH₂* + H*; crystal: Ge; face: (001)-2×1; at the two atoms of one dimer (bare Ge and bare Sn))", "what_changes": "the cover of the other sites", "here": "none"}, {"series": "dissociative adsorption, as the site changes (reaction: PH₃(g) → PH₂* + H*; crystal: Ge; face: (001)-2×1; cover of the other sites: none; site's atoms: Ge and Sn)", "what_changes": "the site", "here": "at the two atoms of one dimer (bare Ge and bare Sn)"}], "method": {"slab": "The slab has 7 atomic layers, and was built at the bulk's r²SCAN+rVV10 lattice constants. Its lowest two layers are held, as is the underside's ending of H. The top's reconstruction and cover were chosen, and weren't tested against others. For this record DFT relaxed all but the 64 held atoms of the slab's 144 (SnGe₁₁₁H₃₂), in a periodic cell of 16.00 by 16.00 Å at 90° (2.56 nm²) that is 25 Å high.", "dft": "Plane-wave PAW DFT in our DFT code, with a cutoff of 510 eV (around which the plane waves fade out), the single k-point (0.25, 0.25), Gaussian smearing of 0.02 eV and a dipole correction. Each gas is one molecule in a box, at the same cutoff. Structures were converged on r²SCAN+rVV10's own forces, to 0.03 eV/Å unless a doubt says otherwise, by our optimiser, in which a learned potential only chooses the next point. Each energy is then a single point with a search for lower electronic states, magnetic ones included. The values in HSE06-D3(BJ), rev-vdW-DF2 and RPBE are such single points on r²SCAN+rVV10's structures, and not those methods' own minima or saddles. RPBE has no dispersion term, so can put a state that dispersion binds, as it does a large adsorbed molecule, far too high.", "search": "Paths were searched with the potential PET-MAD (PET-MAD-S 1.6, learned from r²SCAN without spin), with D3(BJ) added. From 2 choices of reacting atoms it relaxed 205 poses with the bonds half made, tried to climb from 27 of them to saddles, and drove the bonds from 20 other starts, and found 42 paths, repeats included. The choices were of these sorts: PH₂ goes to the Ge atom and H to the Sn atom; PH₂ goes to the Sn atom and H to the Ge atom. Some of those tries were on this slab with its other bare atoms of group IV capped by H, since the potential can let them catch the fragments. A saddle from there was only a first guess on the bare slab. 3 of the lowest paths were then tried in DFT. The record gives one that runs downhill from the gas if there is one, and otherwise the lowest, preferring those without side reactions. Each saddle has a negative curvature in DFT, and was followed down on both sides. A lower path, or another reaction altogether, may exist. Any barrier between the gas and the path's start wasn't searched for in DFT.", "zero_point_terms": "They are harmonic, from the vibrations of 10 atoms at and around the reacting bonds, with all the others held. Each is for r²SCAN+rVV10's own states, and needn't suit a method whose value is between others.", "warnings": "The optimiser's points go through the program's interface for dynamics, which can warn of a trajectory's energy whenever the search jumps to an unrelated structure. A real change of electronic state at a given structure shows against its single point, and is then listed as a doubt."}, "known_errors": ["This sort of step missed our check against measurements. Against 3 measured activation energies of hydrides' and HCl's sticking on Si(001) and Ge(001), with zero-point terms added and the lowest of our mechanisms for each, r²SCAN+rVV10 was off by 0.33 eV on average (98% of their mean size), and too low in each. On the same structures the error was 0.26 eV (77%) in HSE06-D3(BJ), 0.21 eV (62%) in rev-vdW-DF2, 0.19 eV (57%) in RPBE. An apparent activation energy of sticking is only a rough measure of the saddle's energy from the gas.", "In 94 random steps of this kind, a second search with two to four times the tries found a path more than 0.1 eV lower, or one with no barrier, in 6, where barriers averaged 1.0 eV. Six slower ones hadn't ended, and neither search can find a mechanism that wasn't among its routes.", "On our structures, mostly of non-metals, VASP's single points repeated 133 of r²SCAN+rVV10's barriers to 0.008 eV on average (1% of their mean size), and 159 reaction energies to 0.012 eV (1%). A finer k-mesh moved such values by under 0.01 eV on average (under 1%), and by 0.17 eV at most.", "Energies are electronic ones, extrapolated to no smearing, with no zero-point, thermal or entropy terms and no spin–orbit coupling. They hold for this slab and coverage, and the slab's size wasn't varied for this case."], "reacting_bonds": {"site_and_mechanism": "PH₂ goes to the Ge atom and H to the Sn atom", "bonds_to_form": ["P145–Ge11", "H146–Sn12"], "bonds_to_break": ["P145–H146"]}, "outcome": "One saddle was found on the path.", "values": [{"quantity": "barrier", "definition": "The energy of the saddle less that of the path's start.", "eV": {"r²SCAN+rVV10": 1.1, "HSE06-D3(BJ)": 1.23, "rev-vdW-DF2": 1.12, "RPBE": 1.1}, "agreement": "The slab's 3 methods with dispersion span 0.13 eV, or 12% of r²SCAN+rVV10's value.", "zero_point_term_to_add_eV": {"r²SCAN+rVV10": -0.12}}, {"quantity": "saddle's energy from the gas", "definition": "The energy of the saddle less that of the reactants apart. It's negative where the saddle lies below the gas's level.", "eV": {"r²SCAN+rVV10": 0.01, "HSE06-D3(BJ)": 0.05, "rev-vdW-DF2": 0.25, "RPBE": 0.68}, "agreement": "The slab's 3 methods with dispersion agree on the sign, and span 0.24 eV.", "zero_point_term_to_add_eV": {"r²SCAN+rVV10": -0.03}}, {"quantity": "reverse barrier", "definition": "The energy of the saddle less that of the path's end.", "eV": {"r²SCAN+rVV10": 1.21, "HSE06-D3(BJ)": 1.31, "rev-vdW-DF2": 1.1, "RPBE": 1.14}, "agreement": "The slab's 3 methods with dispersion span 0.21 eV, or 17% of r²SCAN+rVV10's value.", "zero_point_term_to_add_eV": {"r²SCAN+rVV10": -0.05}}, {"quantity": "adsorption energy", "definition": "The energy of the path's start less that of the reactants apart. It's negative where the gas binds. In that state Ge11–P145 formed already, though none of the step's bonds has parted. Only places near the reacting sites were searched.", "eV": {"r²SCAN+rVV10": -1.1, "HSE06-D3(BJ)": -1.19, "rev-vdW-DF2": -0.86, "RPBE": -0.42}, "agreement": "The slab's 3 methods with dispersion agree on the sign, and span 0.33 eV, or 30% of r²SCAN+rVV10's value. RPBE, without dispersion, has the same sign as r²SCAN+rVV10.", "zero_point_term_to_add_eV": {"r²SCAN+rVV10": 0.08}}, {"quantity": "reaction energy", "definition": "The energy of the path's end less that of the reactants apart. It's negative where the step releases energy. The product is the minimum in which this path ends, and may not be the lowest.", "eV": {"r²SCAN+rVV10": -1.2, "HSE06-D3(BJ)": -1.26, "rev-vdW-DF2": -0.84, "RPBE": -0.46}, "agreement": "The slab's 3 methods with dispersion agree on the sign, and span 0.42 eV, or 35% of r²SCAN+rVV10's value. RPBE, without dispersion, has the same sign as r²SCAN+rVV10.", "zero_point_term_to_add_eV": {"r²SCAN+rVV10": 0.01}}], "rate_constants": {"about": "log₁₀ of rates in s⁻¹ over one saddle at one site, by harmonic transition-state theory. Each takes its method's energies, and r²SCAN+rVV10's quantum vibrations of the atoms that the zero-point terms cover, with those under 50 cm⁻¹ raised to that. The spread is that of the methods with dispersion. It isn't the whole error, since tunnelling, other paths, anharmonic motion and the other atoms' entropy are left out. None is given where a barrier is too low for the theory, or from a molecule that the method binds by under 3kT. They haven't been checked against measurements, and aren't rates of growth or etching.", "tables": [{"of": "From the gas over the saddle. It's for a free site and an ideal gas at 1 Torr, and holds while adsorbed molecules mostly desorb again. None is given where they would mostly fill the site.", "rates": [{"celsius": 300, "log10_per_second": {"r²SCAN+rVV10": 2.0, "HSE06-D3(BJ)": 1.6, "rev-vdW-DF2": -0.2, "RPBE": -3.9}, "spread_in_decades": 2.2}, {"celsius": 400, "log10_per_second": {"r²SCAN+rVV10": 2.0, "HSE06-D3(BJ)": 1.7, "rev-vdW-DF2": 0.1, "RPBE": -3.0}, "spread_in_decades": 1.9}, {"celsius": 500, "log10_per_second": {"r²SCAN+rVV10": 2.0, "HSE06-D3(BJ)": 1.8, "rev-vdW-DF2": 0.4, "RPBE": -2.3}, "spread_in_decades": 1.6}]}, {"of": "From the path's start over the saddle. The molecule can desorb instead, so this doesn't rank gases by how readily they react.", "rates": [{"celsius": 300, "log10_per_second": {"r²SCAN+rVV10": 3.4, "HSE06-D3(BJ)": 2.3, "rev-vdW-DF2": 3.3, "RPBE": 3.4}, "spread_in_decades": 1.1}, {"celsius": 400, "log10_per_second": {"r²SCAN+rVV10": 4.7, "HSE06-D3(BJ)": 3.8, "rev-vdW-DF2": 4.6, "RPBE": 4.8}, "spread_in_decades": 0.9}, {"celsius": 500, "log10_per_second": {"r²SCAN+rVV10": 5.7, "HSE06-D3(BJ)": 4.9, "rev-vdW-DF2": 5.6, "RPBE": 5.7}, "spread_in_decades": 0.8}]}, {"of": "Backwards from the path's end over the saddle.", "rates": [{"celsius": 300, "log10_per_second": {"r²SCAN+rVV10": 2.3, "HSE06-D3(BJ)": 1.4, "rev-vdW-DF2": 3.2, "RPBE": 2.9}, "spread_in_decades": 1.8}, {"celsius": 400, "log10_per_second": {"r²SCAN+rVV10": 3.8, "HSE06-D3(BJ)": 3.0, "rev-vdW-DF2": 4.6, "RPBE": 4.3}, "spread_in_decades": 1.6}, {"celsius": 500, "log10_per_second": {"r²SCAN+rVV10": 4.9, "HSE06-D3(BJ)": 4.3, "rev-vdW-DF2": 5.6, "RPBE": 5.4}, "spread_in_decades": 1.3}]}]}, "states": {"about": "All of these are r²SCAN+rVV10's, unless a key names another method. An atom's number is its place in the cell, and a bonded neighbour is any atom within about 1.3 times the sum of the covalent radii, which at a saddle can be a mere contact. Energies count from the surface before the step, with any arriving gas far away. An imaginary wavenumber is from DFT's curvature along a direction that the optimiser's model gave, so its size is a lower limit. Stiff vibrations are the harmonic ones above 1300 cm⁻¹, of the atoms around the reacting bonds alone. Bader's charges are left out where their basins were doubtful, and on a slab with covalent bonds between like atoms, where their signs can mislead. Löwdin's are on another scale, and are too positive by the electrons that their orbitals miss, as their mean shows. A slab's gap and edges are those of the whole thin slab at its k-points, surface states and underside included, so they aren't the material's own. Those points omit Γ, so they can overstate even the slab's gap, and serve only to compare states. Where a molecule has no bound empty level, its LUMO is a state of its box. The dipole is the whole cell's, and is positive where its positive end is on top.", "in_order": [{"state": "the surface before the step", "is": "a minimum", "bonded_neighbours_Å": {"Ge11": "Ge27 2.43, Ge23 2.43, Sn12 2.74", "Sn12": "Ge24 2.72, Ge28 2.72, Ge11 2.74"}, "loewdin_charges_e": {"Ge11": 0.14, "Sn12": 0.09, "mean of all atoms": 0.03}, "gap_eV": {"r²SCAN+rVV10": 0.74, "HSE06-D3(BJ)": 1.09}, "band_edges_from_the_vacuum_eV": {"r²SCAN+rVV10": {"highest_filled": -5.12, "lowest_empty": -4.38}, "HSE06-D3(BJ)": {"highest_filled": -5.21, "lowest_empty": -4.12}}, "dipole_e_Å": -0.07}, {"state": "the arriving gas", "is": "a molecule of PH₃", "lengths_Å": {"P145–H146": 1.42}, "stiff_vibrations_per_cm": [2395, 2403, 2405], "bonded_neighbours_Å": {"P145": "H146 1.42, H147 1.42, H148 1.42", "H146": "P145 1.42"}, "loewdin_charges_e": {"P145": 0.06, "H146": 0.04, "mean of all atoms": 0.05}, "homo_lumo_gap_eV": {"r²SCAN+rVV10": 6.77, "HSE06-D3(BJ)": 6.92}}, {"state": "the path's start", "is": "a minimum", "energy_eV": -1.1, "lengths_Å": {"P145–Ge11": 2.38, "H146–Sn12": 4.45, "P145–H146": 1.41}, "stiff_vibrations_per_cm": [2334, 2447, 2462], "bonded_neighbours_Å": {"Ge11": "P145 2.38, Ge23 2.47, Ge27 2.47, Sn12 2.78", "Sn12": "Ge28 2.73, Ge24 2.73, Ge11 2.78", "P145": "H148 1.41, H146 1.41, H147 1.42, Ge11 2.38", "H146": "P145 1.41"}, "loewdin_charges_e": {"Ge11": -0.04, "Sn12": 0.06, "P145": 0.45, "H146": 0.07, "mean of all atoms": 0.03}, "gap_eV": {"r²SCAN+rVV10": 0.73, "HSE06-D3(BJ)": 1.08}, "dipole_e_Å": 0.37}, {"state": "the saddle", "is": "a saddle", "energy_eV": 0.01, "lengths_Å": {"P145–Ge11": 2.35, "H146–Sn12": 2.04, "P145–H146": 1.72}, "angles_deg": {"H146–P145–Ge11": 88, "P145–H146–Sn12": 119}, "imaginary_wavenumber_per_cm": 826, "stiff_vibrations_per_cm": [2281, 2434], "bonded_neighbours_Å": {"Ge11": "P145 2.35, Ge23 2.44, Ge27 2.45, Sn12 2.70", "Sn12": "H146 2.04, Ge24 2.66, Ge28 2.66, Ge11 2.70", "P145": "H148 1.41, H147 1.43, H146 1.72, Ge11 2.35", "H146": "P145 1.72, Sn12 2.04"}, "loewdin_charges_e": {"Ge11": -0.04, "Sn12": 0.14, "P145": 0.2, "H146": 0.02, "mean of all atoms": 0.03}, "gap_eV": {"r²SCAN+rVV10": 0.74, "HSE06-D3(BJ)": 1.09}, "dipole_e_Å": 0.14}, {"state": "the path's end", "is": "a minimum", "energy_eV": -1.2, "lengths_Å": {"P145–Ge11": 2.34, "H146–Sn12": 1.72, "P145–H146": 4.27}, "stiff_vibrations_per_cm": [1849, 2331, 2362], "bonded_neighbours_Å": {"Ge11": "P145 2.34, Ge23 2.46, Ge27 2.46, Sn12 2.67", "Sn12": "H146 1.72, Ge28 2.63, Ge24 2.63, Ge11 2.67", "P145": "H148 1.42, H147 1.43, Ge11 2.34", "H146": "Sn12 1.72"}, "loewdin_charges_e": {"Ge11": 0.03, "Sn12": 0.35, "P145": 0.01, "H146": -0.07, "mean of all atoms": 0.03}, "gap_eV": {"r²SCAN+rVV10": 0.74, "HSE06-D3(BJ)": 1.1}, "dipole_e_Å": -0.12}]}, "structures": {"about": "Positions in Å of the reacting groups and the atoms that hold them, with the vacuum along +z. The slab is periodic in its plane, so two bonded atoms may be printed a cell apart. The minima and saddles are r²SCAN+rVV10's.", "the path's start": "Ge11 8.76 8.00 15.15; Sn12 11.40 8.00 16.02; Ge23 8.10 5.87 14.08; Ge24 11.90 6.09 14.13; Ge27 8.09 10.13 14.09; Ge28 11.90 9.91 14.13; P145 7.39 8.00 17.09; H146 7.57 6.96 18.02; H147 5.99 7.95 16.88; H148 7.49 9.13 17.92", "the saddle": "Ge11 8.61 8.00 15.17; Sn12 11.26 8.00 15.68; Ge23 8.08 5.86 14.12; Ge24 11.92 5.99 14.08; Ge27 8.07 10.14 14.13; Ge28 11.94 10.02 14.10; P145 8.59 7.91 17.52; H146 10.29 7.69 17.45; H147 7.36 7.57 18.18; H148 8.66 9.27 17.87", "the path's end": "Ge11 8.49 8.00 15.34; Sn12 11.16 8.00 15.54; Ge23 8.10 5.90 14.12; Ge24 11.92 5.96 14.07; Ge27 8.09 10.10 14.12; Ge28 11.92 10.04 14.07; P145 7.58 7.86 17.49; H146 11.83 8.00 17.12; H147 6.24 8.04 17.03; H148 7.75 9.25 17.75"}, "run_times": ["relaxations with the learned potential PET-MAD and D3(BJ) (144 atoms): 32 s on 8 vCPUs (AMD EPYC).", "r²SCAN+rVV10 relaxation in our DFT code, with the learned potential PET-MAD choosing the steps, 6 runs (144 to 148 atoms): 85 to 334 s each on 16 vCPUs (AMD EPYC, Intel Xeon).", "r²SCAN+rVV10 single point in our DFT code, with a search for lower electronic states, 9 runs (144 to 148 atoms): 162 to 555 s each on 16 vCPUs (AMD EPYC, Intel Xeon).", "search for the step's paths with the learned potential PET-MAD and D3(BJ), 2 runs (148 to 162 atoms): 2,563 to 5,695 s each on 16 vCPUs (AMD EPYC).", "r²SCAN+rVV10 relaxation of a molecule in our DFT code, with the learned potential PET-MAD choosing the steps, 2 runs (4 atoms): 12 to 22 s each on 8 vCPUs (AMD EPYC).", "r²SCAN+rVV10 single point of a molecule in our DFT code, with a search for lower electronic states (4 atoms): 16 s on 8 vCPUs (AMD EPYC).", "r²SCAN+rVV10 search for saddles and their ends in our DFT code, with the learned potential PET-MAD choosing the steps (148 atoms): 1,485 s on 16 vCPUs (AMD EPYC).", "rev-vdW-DF2 single point of a molecule in our DFT code, with a search for lower electronic states (4 atoms): 9 s on 8 vCPUs (AMD EPYC).", "RPBE single point of a molecule in our DFT code, with a search for lower electronic states (4 atoms): 6 s on 8 vCPUs (AMD EPYC).", "HSE06-D3(BJ) single point of a molecule in our DFT code, with a search for lower electronic states (4 atoms): 10 s on 8 vCPUs (AMD EPYC).", "rev-vdW-DF2 single point in our DFT code, with a search for lower electronic states (144 atoms): 181 s on 16 vCPUs (Intel Xeon).", "RPBE single point in our DFT code, with a search for lower electronic states (144 atoms): 243 s on 16 vCPUs (AMD EPYC).", "HSE06-D3(BJ) single point in our DFT code, with a search for lower electronic states (144 atoms): 32 s on one H200.", "rev-vdW-DF2 single points on 3 structures in our DFT code, with a search for lower electronic states (148 atoms): 670 s on 16 vCPUs (AMD EPYC).", "RPBE single points on 3 structures in our DFT code, with a search for lower electronic states (148 atoms): 667 s on 16 vCPUs (AMD EPYC).", "HSE06-D3(BJ) single points on 3 structures in our DFT code, with a search for lower electronic states (148 atoms): 102 s on one H200.", "r²SCAN+rVV10 force constants by finite differences in our DFT code, 4 runs (144 to 148 atoms): 1,208 to 1,928 s each on 16 vCPUs (AMD EPYC, Intel Xeon).", "r²SCAN+rVV10 force constants by finite differences in our DFT code (4 atoms): 36 s on 8 vCPUs (AMD EPYC)."]}